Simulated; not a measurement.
{"formula": "K3WF8", "space_group": "Cmc2_1", "property": "band gap", "method": {"name": "HSE06, without phonons or spin–orbit coupling", "program": "dft", "known_error": "In our one test on a magnet of a 4d or 5d metal HSE06's gap was about 2 eV wider than the measured one, and in 44 magnetic insulators of 3d metals it missed by 0.7 eV on average."}, "notes": ["The least direct gap is taken within one spin.", "HSE06's band edges were sought on its k-mesh, at points where the ground state's bands lie at or near their edges, and where its own levels pointed to a narrower gap. So a place that symmetry doesn't fix is usually taken from those bands, and is only rough.", "Spin–orbit coupling, which is left out, may change this gap.", "An atomic sphere holds only a third to three quarters of a 4d or 5d ion's spin.", "Coordinates of k are in the reciprocal axes of the conventional cell.", "The remaining notes are on the crystal's structure and ground state.", "The gap in r²SCAN+U may be too narrow, but a U on Mo or W can also open a gap in a crystal that is really a metal.", "The magnetic orders were compared without spin–orbit coupling, which is strong on W, and can change which is lowest.", "r²SCAN+U can choose the wrong magnetic order, or give one to a crystal that really has none.", "A U can give moments to a compound with one d electron that really has none, as it does the metal SrVO₃, and VO₂, whose ions really pair.", "With a U, an order of the d orbitals can distort a crystal far more than it really does."], "caution": "The crystal's structure or ground state is in some doubt; see the notes after the results.", "structure": {"cell": {"a": 8.268, "b": 14.215, "c": 6.233}, "sites": [["K", "4a", 0, 0.1548, 0], ["K", "8b", 0.2285, 0.0769, 0.497], ["W", "4a", 0, 0.3356, 0.5053], ["F", "4a", 0, 0.0002, 0.2399], ["F", "4a", 0, 0.2014, 0.4254], ["F", "4a", 0, 0.3383, 0.1923], ["F", "4a", 0, 0.4423, 0.7031], ["F", "8b", 0.1515, 0.2807, 0.7097], ["F", "8b", 0.2011, 0.3981, 0.4204]], "relaxed_in": "r²SCAN+U (U = 3 eV on W)", "starting_structure": "a guess, made by putting other elements into another crystal's structure, and relaxing or resizing it with learned potentials"}, "values": {"band_gap_eV": 2.04, "gap_type": "indirect", "valence_top_at": "zone-boundary point k = (0, 1, 0)", "conduction_bottom_at": "near k = (0, 0, 0.33)", "least_direct_gap_eV": 2.07, "least_direct_gap_at": "Γ", "band_gap_with_spin_orbit_eV": null, "sizes_of_the_largest_moments_within_atomic_spheres_μB": {"W": 0.48}}, "ground_state": {"method": "r²SCAN+U", "program": "dft", "energy_above_hull_meV_per_atom": 0, "band_gap_eV": 2.04, "band_gap_with_spin_orbit_eV": 2.02, "magnetic_order": "ferromagnetic", "kind_of_order_is_decided_in_this_method": false}, "notes_on_the_results": {"notes": ["Both edges belong to the majority spin.", "HSE06 with spin–orbit coupling isn't set up here for magnets. The change that the coupling makes in r²SCAN+U would leave a gap of 2.02 eV, but what it does to this partly filled shell there needn't hold in HSE06.", "The remaining notes are on the crystal's structure and ground state.", "The crystal's relaxation began in space group P6_3mc with 24 atoms in the primitive cell, and didn't keep that symmetry.", "The magnetic order is undecided, since the lowest states are too close to rank with confidence."]}, "run_times": {"this_property": ["HSE06 single point with band energies (24 atoms, 36 k-points, bands at 5 k-points, spin-polarised): 56 s on 16 vCPUs (AMD EPYC).", "HSE06 single point with band energies (24 atoms, 36 k-points, bands at 5 k-points, spin-polarised): 92 s on 32 vCPUs (Intel Xeon).", "PBEsol+U single point, 2 runs (24 atoms, 9 k-points, spin-polarised): 11 to 12 s each on 4 vCPUs (AMD EPYC).", "PBEsol+U search for the lowest filling of the orbitals (24 atoms, 9 k-points, spin-polarised, light settings): 93 s on 4 vCPUs (AMD EPYC).", "Together these used 72 vCPU-minutes."]}}